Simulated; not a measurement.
{"formula": "Lu6Mn23", "space_group": "Fm-3m", "property": "relaxed structure and formation energy", "method": {"name": "r²SCAN", "program": "dft", "known_error": "On magnetic metals in our tests, it missed measured formation enthalpies by 0.08 eV per atom and volumes by 2% on average. Its competing phases and elements may have used any of our builds. Put on one zero, their energies agreed within 0.13 meV per atom in nine of ten, but about one magnetic run in fifty ended in another state."}, "notes": ["A learned potential took the relaxation's first steps, and DFT finished it. No distortion of lower symmetry was looked for, except any that an order of spins or orbitals brings, so the crystal may be unstable against one.", "The hull is built from a list of measured and predicted phases of these elements, in the same method. Most of those were relaxed by a learned potential and then loosely by DFT, which in a few left the potential's cell as it was.", "In our tests the cohesive energies of 22 transition metals missed by 0.4 eV per atom on average, and a compound carries its elements' errors in proportion.", "The states at the Fermi level are averaged over about 0.1 eV.", "A label such as Mn1 counts that element's sites, in the structure's order.", "Our list of phases has no other structure of this formula, so none was compared.", "r²SCAN can give a metal moments that are too large, or that the real one lacks, and can choose the wrong order.", "r²SCAN's large moments on Mn made several metals' volumes over 5% too large in our tests."], "values": {"formation_energy_eV_per_atom": -0.114, "energy_above_hull_meV_per_atom": 0, "cohesive_energy_eV_per_atom": 3.57, "band_gap_eV": 0.0, "states_at_fermi_level_per_eV_per_atom": 0.47, "unenhanced_sommerfeld_coefficient_mJ_per_K2_per_mol_of_atoms": 1.11, "density_g_per_cm3": 7.8, "volume_Å3_per_atom": 16.99, "magnetic_order": "ferrimagnetic", "kind_of_order_is_decided_in_this_method": true, "net_moment_μB_per_formula_unit": 34.61, "dimensions_of_bonding": 3, "is_polar": false, "nearest_neighbours_Å": {"Mn–Mn": 2.57, "Lu–Mn": 3.08}, "neighbours": {"Lu": "12 Mn (4 at 3.08, 4 at 3.15 and 4 at 3.19 Å) and 4 Lu at 3.59 Å", "Mn1": "8 Mn at 2.59 Å [cube]", "Mn2": "8 Mn (4 at 2.57 and 4 at 2.76 Å) and 4 Lu at 3.19 Å [icosahedron]", "Mn3": "10 Mn at 2.59 to 2.99 Å and 3 Lu at 3.08 Å", "Mn4": "9 Mn (3 at 2.57, 3 at 2.59 and 3 at 2.75 Å) and 3 Lu at 3.15 Å [icosahedron]"}, "lowest_mixture_of_other_formulas": [{"formula": "LuMn2", "space_group": "Fd-3m", "share_of_atoms": 0.621, "formation_energy_eV_per_atom": -0.122, "structure_is_by_analogy": true}, {"formula": "Mn", "share_of_atoms": 0.379}], "energy_above_that_mixture_meV_per_atom": -38}, "measured": ["The measured net moment is 9.2 μB per formula unit, from a rounded 0.4 μB per Mn atom, by magnetisation measurements (DeSavage et al., Journal of Applied Physics, 1965).", "A measured moment includes the orbital part, which a calculation without spin–orbit coupling leaves out.", "Measured: saturation moment per atom 0.317 μB (spontaneous magnetization)."], "structure": {"cell": {"a": 12.538}, "sites": [["Lu", "24e", 0.2975, 0, 0], ["Mn", "4a", 0, 0, 0], ["Mn", "24d", 0, 0.25, 0.25], ["Mn", "32f", 0.1192, 0.1192, 0.1192], ["Mn", "32f", 0.3232, 0.3232, 0.3232]], "relaxed_in": "r²SCAN", "before_relaxation": {"source": "a calculated one from the Materials Project", "space_group": "Fm-3m", "cell": {"a": 11.847}, "sites": [["Lu", "24e", 0.2963, 0, 0], ["Mn", "4a", 0, 0, 0], ["Mn", "24d", 0, 0.25, 0.25], ["Mn", "32f", 0.1214, 0.1214, 0.1214], ["Mn", "32f", 0.3235, 0.3235, 0.3235]]}}, "notes_on_the_results": {"notes": ["The formation energy is relative to hcp Lu (ferromagnetic in r²SCAN, unlike the real metal; the moments lower that metal by about 25 meV per Lu atom) and antiferromagnetic δ-Mn (lower in r²SCAN than its usual form).", "The relaxed crystal is itself among the listed phases, one from the Materials Project, and the Materials Project or the COD lists a sample in its space group."]}, "run_times": {"relaxation_and_ground_state": ["The learned potential PET-OMat, first guess at the structure, which DFT may not use (29 atoms): 9 s on 4 vCPUs (Intel Xeon).", "r²SCAN single point (29 atoms, 3×3×3 k-mesh, spin-polarised): 32 s on 16 vCPUs (Intel Xeon 6975P-C).", "r²SCAN relaxation, 3 runs (29 atoms, 5×5×5 k-mesh, spin-polarised): from 1.7 min (2 steps) to 4.2 min (9 steps) on 4 vCPUs, summing to 9.2 min.", "r²SCAN relaxation (29 atoms, 5×5×5 k-mesh, spin-polarised, 8 steps): 3.0 min on 16 vCPUs (AMD EPYC 9R45).", "r²SCAN single point, 33 runs (29 atoms, spin-polarised): from 29 s to 7.2 min (both of those: 5×5×5 k-mesh, light settings) on 4 vCPUs, summing to 76 min.", "r²SCAN single point, 39 runs (spin-polarised, light settings): from 24 s to 3.3 min (both of those: 29 atoms, 5×5×5 k-mesh) on 16 vCPUs, summing to 57 min.", "r²SCAN single point, 10 runs (29 atoms, 5×5×5 k-mesh, spin-polarised, light settings): 4 to 7 s each on one H100 GPU, summing to 53 s.", "r²SCAN single point with band energies (29 atoms, 6×6×6 k-mesh, bands at 32 k-points, spin-polarised): 48 s on 16 vCPUs (AMD EPYC).", "r²SCAN single point with band energies (29 atoms, 6×6×6 k-mesh, bands at 17 k-points, spin-polarised): 1.7 min on 4 vCPUs (AMD EPYC).", "Together these used 22 vCPU-hours and 53 s of an H100."]}}